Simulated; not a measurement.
{"material": "amorphous SiO₂/largely crystalline HfO₂ with an oxide layer of 75% Ge and 25% Al", "family": "dipole layers between amorphous silica and largely crystalline hafnia", "design": {"dopant": "Ge", "codopant": "Al", "share": 25}, "added_cations_1e14_per_cm2": {"Al": 1.81, "Ge": 5.44}, "method": "Learned potentials made this structure. NEP89 quenched the two films, and PET-MAD relaxed them, and then, with every mass set to 25 u, melted the middle of the stack at 5000 K, held it at 3200 K for 4.5 ps, cooled it to 1400 K in 9 ps and then to 100 K, and relaxed it. r²SCAN at 500 eV (PAW, Γ point, dipole correction) then relaxed it for up to 12 steps, towards 0.12 eV/Å. Atoms tagged 0 stayed where the potentials put them, and those tagged 2 moved as one body. The undoped stacks' and crystalline oxides' values were calculated beforehand in the DFT code, with the same PAW files. A threshold shift is the vacuum step of a blank, which is the same stack with a layer of HfO₂, less this stack's.", "check_against_measurements": "This method missed its check: for six elements, differences between mean shifts were 0.32 V off, where 0.25 was allowed and predicting no change gives 0.44. That supports a large change's direction, and not its size. The other quantities are unchecked. Measured with Al alone, in other stacks: +40 mV for each 10¹⁴/cm² (Suarez-Segovia et al., IEEE Electron Device Letters), and +0.12 V for 0.56 nm of its oxide (Zheng et al., IEEE Transactions on Electron Devices, 2022). No measured shift was compared for Ge.", "limits": "There is no silicon channel, gate metal or fixed charge, and the layer was put at the interface by hand. The potentials have no explicit long-range electrostatics. PET-MAD's energies favour large dipoles more than r²SCAN's do, so it probably exaggerates differences between layers. The slab's free faces can set its gap. The melt's height is fixed by an assumed volume for each oxide, which the added thickness mostly repeats.", "note": "This is one small glass. Its step scatters from glass to glass by 0.6 to 1.2 V, depending on the layer, so only the mean of many is a prediction. A state's shares are as the DFT code divides it among the atoms, and another division would give other shares.", "zero_of_the_shifts": "The blank only adds HfO₂ to HfO₂, which should shift nothing, yet its vacuum step lies 0.26 ± 0.05 V from that of the stack with no layer, for an unknown cause. So the zero of these shifts is unsure by about that much, and those from the blank were mostly more negative than the measured ones.", "threshold_shift_of_all_cells_V": {"mean": 0.017, "standard_error": 0.077, "cells": 126, "mean_from_the_stack_with_no_layer": 0.277}, "r2SCAN": {"vacuum_step_hafnia_less_silica_eV": -0.858, "slab_gap_eV": 4.225, "highest_filled_state_shares": {"Si": 0.0, "O": 0.95, "Hf": 0.05, "Al": 0.0, "Ge": 0.0}, "lowest_empty_state_shares": {"Si": 0.07, "O": 0.62, "Hf": 0.07, "Al": 0.01, "Ge": 0.24}, "threshold_shift_V": -1.054, "largest_force_left_eV_per_angstrom": 0.084, "dopants": {"Al": {"effective_coordination_number": 5.08, "oxygen_bond_angstrom": 1.877, "share_of_its_oxygens_on_Si": 0.18, "share_of_its_oxygens_on_Hf": 0.82}, "Ge": {"effective_coordination_number": 3.95, "oxygen_bond_angstrom": 1.753, "share_of_its_oxygens_on_Si": 0.68, "share_of_its_oxygens_on_Hf": 0.27}}, "Si_O_Si_bridges": 37, "oxygens_on_one_Si": 22, "O_O_bonds": 0}, "structure_from_the_learned_potentials": {"cell_angstrom": [10.5, 10.5, 29.0], "elements": "Si Si O O O O Si Si O Si Si Si O O Si O O O O O Si Si Si O Si Si O O Si Si O Si O O O O O Si Si O O O O O O O O O O O Si O Si O O O Si O O O Si O O O O O O O O Si Si O O O O O O O O Hf Hf O Hf Hf O O Hf O O Hf Hf O O O Hf O O O O O O O Hf O O Hf Hf Hf Hf O O Hf Hf O O O Hf Hf O O O O O O Hf O O Hf Hf O O O O Hf O O Hf O O O Hf O Hf O O O Al Ge O Ge O O O O O O Ge O Ge O Ge O O O O Ge Al", "tags": "01010001011101111101010101100000111011110001101110110101101000011001101012222211222222211221121212121111111222211221222111212212121221111122111111111111111111111111111", "positions_angstrom": [[0.085, 1.847, 6.319], [1.149, 8.247, 9.352], [5.733, 1.923, 8.982], [8.15, 4.467, 12.261], [9.48, 2.924, 5.688], [9.494, 8.159, 6.259], [8.336, 3.964, 6.315], [9.148, 3.197, 15.009], [6.788, 7.422, 6.029], [2.885, 2.265, 10.935], [6.868, 1.492, 10.104], [1.271, 10.457, 11.345], [6.843, 3.628, 5.74], [3.692, 6.991, 12.525], [4.861, 7.248, 11.397], [0.46, 6.27, 19.672], [5.854, 5.985, 11.407], [10.226, 10.204, 11.75], [8.656, 5.58, 6.21], [2.988, 1.023, 18.139], [0.212, 9.227, 6.61], [9.432, 4.564, 11.144], [4.4, 2.756, 8.587], [8.464, 2.427, 13.694], [8.275, 7.118, 6.691], [8.826, 7.182, 9.752], [10.279, 0.702, 14.39], [4.267, 8.167, 5.248], [3.259, 9.254, 5.998], [3.869, 7.798, 8.366], [1.657, 8.867, 5.887], [5.261, 3.991, 6.001], [6.863, 2.496, 11.389], [8.087, 7.995, 10.893], [3.004, 8.612, 14.42], [4.216, 2.88, 5.376], [5.862, 8.389, 12.104], [6.628, 9.816, 12.291], [2.994, 9.956, 15.287], [3.473, 3.259, 9.822], [1.594, 2.156, 5.77], [10.28, 0.24, 6.123], [2.362, 7.375, 8.794], [4.56, 7.786, 9.873], [1.6, 1.341, 10.512], [8.092, 7.309, 8.311], [8.289, 1.547, 9.327], [1.762, 9.177, 10.504], [9.833, 3.37, 10.16], [3.715, 9.208, 7.568], [7.308, 3.141, 12.782], [5.706, 0.067, 13.467], [5.203, 6.975, 5.927], [3.546, 0.926, 14.68], [8.313, 3.641, 7.895], [6.713, 6.891, 14.195], [7.06, 7.445, 15.649], [0.012, 2.103, 7.921], [10.437, 7.305, 9.797], [4.516, 6.73, 7.367], [3.172, 1.799, 6.047], [5.078, 5.465, 5.301], [3.427, 1.845, 7.658], [0.332, 4.787, 11.903], [8.657, 5.633, 10.228], [3.462, 0.288, 5.491], [4.916, 3.97, 7.614], [2.089, 10.482, 12.746], [4.102, 1.191, 11.388], [9.313, 2.744, 8.789], [3.086, 7.015, 14.065], [0.502, 9.185, 8.229], [5.89, 3.039, 19.548], [4.347, 4.36, 21.939], [1.871, 2.605, 23.697], [4.68, 6.11, 23.751], [9.929, 2.603, 23.752], [1.871, 6.107, 23.698], [5.408, 0.916, 18.332], [7.488, 6.71, 12.364], [3.237, 9.607, 22.224], [7.12, 9.608, 23.696], [5.825, 7.856, 23.326], [0.573, 4.352, 23.327], [4.347, 0.858, 21.94], [1.819, 7.858, 21.738], [0.572, 7.854, 23.326], [7.824, 3.924, 15.666], [8.243, 0.966, 18.198], [0.575, 0.853, 23.327], [8.488, 9.606, 22.224], [0.389, 7.313, 17.236], [2.921, 6.11, 20.165], [9.599, 0.854, 21.939], [4.18, 9.756, 18.319], [7.07, 7.853, 21.739], [3.013, 9.621, 20.012], [1.871, 9.605, 23.697], [5.121, 3.803, 16.673], [7.121, 6.109, 23.698], [0.549, 9.438, 19.606], [0.234, 0.904, 18.021], [4.354, 6.036, 17.26], [6.0, 3.381, 13.74], [8.302, 2.589, 20.14], [9.352, 9.746, 18.584], [1.693, 4.447, 19.578], [3.236, 6.109, 22.224], [5.822, 0.856, 23.326], [4.679, 9.606, 23.751], [7.117, 2.605, 23.696], [9.537, 2.72, 18.409], [6.853, 7.544, 19.643], [9.93, 6.104, 23.749], [1.82, 4.356, 21.741], [6.403, 1.442, 15.817], [8.486, 2.603, 22.225], [8.487, 6.104, 22.224], [4.677, 2.61, 23.752], [8.113, 9.792, 20.164], [3.047, 2.674, 20.068], [3.378, 7.738, 18.041], [9.597, 4.352, 21.94], [0.534, 2.64, 19.827], [3.237, 2.608, 22.224], [7.069, 0.856, 21.74], [6.982, 9.103, 15.694], [5.822, 4.358, 23.328], [4.287, 2.691, 18.41], [7.067, 4.358, 21.741], [5.838, 5.861, 19.215], [1.82, 0.858, 21.739], [9.598, 7.855, 21.937], [1.868, 7.744, 19.58], [5.693, 9.102, 19.34], [9.345, 6.601, 13.079], [6.926, 1.083, 19.657], [8.21, 4.346, 18.307], [4.348, 7.858, 21.938], [9.929, 9.604, 23.751], [1.599, 0.888, 19.583], [8.248, 5.973, 20.139], [9.48, 6.003, 18.311], [10.242, 4.319, 14.62], [2.635, 2.791, 12.484], [3.812, 6.308, 15.357], [7.026, 4.478, 19.754], [0.17, 5.577, 13.468], [8.018, 9.567, 13.107], [6.252, 3.182, 15.502], [9.772, 2.304, 16.228], [0.26, 4.38, 18.044], [9.555, 9.677, 16.535], [10.448, 8.515, 14.281], [4.44, 9.792, 16.177], [6.112, 6.905, 16.838], [5.924, 10.393, 15.229], [6.683, 0.059, 10.861], [3.326, 1.206, 13.001], [8.457, 7.88, 18.455], [10.037, 8.091, 15.923], [1.688, 10.212, 16.122], [8.621, 6.994, 16.008], [1.622, 6.319, 14.01], [3.178, 4.474, 18.115], [9.738, 9.911, 13.414], [0.116, 0.626, 16.135]]}, "structure_after_r2SCAN": {"cell_angstrom": [10.5, 10.5, 29.0], "elements": "Si Si O O O O Si Si O Si Si Si O O Si O O O O O Si Si Si O Si Si O O Si Si O Si O O O O O Si Si O O O O O O O O O O O Si O Si O O O Si O O O Si O O O O O O O O Si Si O O O O O O O O Hf Hf O Hf Hf O O Hf O O Hf Hf O O O Hf O O O O O O O Hf O O Hf Hf Hf Hf O O Hf Hf O O O Hf Hf O O O O O O Hf O O Hf Hf O O O O Hf O O Hf O O O Hf O Hf O O O Al Ge O Ge O O O O O O Ge O Ge O Ge O O O O Ge Al", "tags": "01010001011101111101010101100000111011110001101110110101101000011001101012222211222222211221121212121111111222211221222111212212121221111122111111111111111111111111111", "positions_angstrom": [[0.085, 1.847, 6.319], [1.149, 8.249, 9.35], [5.733, 1.923, 8.982], [8.205, 4.588, 12.236], [9.48, 2.924, 5.688], [9.494, 8.159, 6.259], [8.336, 3.964, 6.315], [9.181, 3.373, 14.87], [6.788, 7.422, 6.029], [2.834, 2.418, 10.859], [6.881, 1.555, 10.087], [1.278, 10.562, 11.236], [6.843, 3.628, 5.74], [3.719, 7.197, 12.521], [4.901, 7.374, 11.402], [0.495, 6.693, 19.567], [5.878, 6.099, 11.453], [10.219, 10.461, 11.648], [8.656, 5.58, 6.21], [3.017, 1.475, 18.019], [0.212, 9.227, 6.61], [9.454, 4.643, 11.081], [4.4, 2.756, 8.587], [8.441, 2.532, 13.627], [8.275, 7.118, 6.691], [8.837, 7.201, 9.736], [10.389, 0.995, 14.294], [4.267, 8.167, 5.248], [3.259, 9.254, 5.998], [3.869, 7.798, 8.366], [1.657, 8.867, 5.887], [5.261, 3.991, 6.001], [6.902, 2.622, 11.315], [8.15, 8.045, 10.887], [3.004, 8.865, 14.376], [4.216, 2.88, 5.376], [5.922, 8.514, 12.086], [6.642, 9.959, 12.285], [3.023, 10.21, 15.236], [3.46, 3.382, 9.748], [1.594, 2.156, 5.77], [10.28, 0.24, 6.123], [2.362, 7.375, 8.794], [4.577, 7.849, 9.863], [1.675, 1.382, 10.34], [8.092, 7.309, 8.311], [8.304, 1.552, 9.32], [1.72, 9.198, 10.508], [9.847, 3.401, 10.152], [3.715, 9.208, 7.568], [7.312, 3.278, 12.707], [5.708, 0.217, 13.426], [5.203, 6.975, 5.927], [3.489, 1.195, 14.608], [8.313, 3.641, 7.895], [6.759, 7.119, 14.203], [7.12, 7.73, 15.63], [0.012, 2.103, 7.921], [10.45, 7.288, 9.775], [4.516, 6.73, 7.367], [3.172, 1.799, 6.047], [5.078, 5.465, 5.301], [3.427, 1.845, 7.658], [0.352, 5.026, 11.773], [8.633, 5.649, 10.147], [3.462, 0.288, 5.491], [4.916, 3.97, 7.614], [2.084, 10.621, 12.641], [4.097, 1.479, 11.444], [9.313, 2.744, 8.789], [3.097, 7.261, 14.047], [0.502, 9.185, 8.229], [5.94, 3.486, 19.438], [4.378, 4.824, 21.836], [1.902, 3.068, 23.593], [4.711, 6.573, 23.647], [9.96, 3.066, 23.648], [1.902, 6.571, 23.594], [5.437, 1.322, 18.303], [7.524, 6.822, 12.394], [3.268, 10.07, 22.12], [7.15, 10.072, 23.592], [5.856, 8.319, 23.222], [0.604, 4.816, 23.223], [4.378, 1.321, 21.836], [1.85, 8.321, 21.635], [0.603, 8.317, 23.222], [7.882, 4.164, 15.506], [8.282, 1.407, 18.101], [0.606, 1.316, 23.223], [8.519, 10.069, 22.12], [0.479, 7.685, 17.133], [2.958, 6.563, 20.048], [9.63, 1.318, 21.835], [4.193, 10.191, 18.232], [7.101, 8.317, 21.635], [3.042, 10.085, 19.917], [1.902, 10.069, 23.593], [5.165, 4.044, 16.558], [7.152, 6.572, 23.595], [0.567, 9.869, 19.53], [0.286, 1.298, 17.935], [4.353, 6.501, 17.292], [6.012, 3.589, 13.643], [8.346, 3.071, 20.027], [9.38, 10.186, 18.5], [1.731, 4.883, 19.47], [3.267, 6.573, 22.121], [5.853, 1.319, 23.223], [4.71, 10.07, 23.647], [7.148, 3.069, 23.592], [9.583, 3.154, 18.281], [6.908, 7.977, 19.549], [9.961, 6.567, 23.645], [1.85, 4.82, 21.637], [6.47, 1.691, 15.725], [8.517, 3.067, 22.121], [8.518, 6.568, 22.12], [4.708, 3.073, 23.648], [8.114, 10.235, 20.058], [3.074, 3.118, 19.966], [3.367, 8.194, 17.946], [9.628, 4.815, 21.836], [0.561, 3.077, 19.712], [3.268, 3.072, 22.12], [7.1, 1.319, 21.636], [7.07, 9.382, 15.636], [5.853, 4.821, 23.224], [4.338, 3.108, 18.302], [7.098, 4.821, 21.637], [5.863, 6.292, 19.165], [1.851, 1.322, 21.635], [9.629, 8.318, 21.833], [1.866, 8.184, 19.491], [5.692, 9.445, 19.179], [9.357, 6.744, 13.144], [6.982, 1.562, 19.564], [8.241, 4.783, 18.171], [4.379, 8.322, 21.834], [9.96, 10.067, 23.647], [1.648, 1.34, 19.484], [8.292, 6.397, 20.029], [9.517, 6.424, 18.192], [10.339, 4.403, 14.428], [2.392, 2.963, 12.357], [3.824, 6.628, 15.364], [7.075, 4.916, 19.65], [0.228, 5.744, 13.378], [8.065, 9.814, 13.054], [6.292, 3.428, 15.404], [9.814, 2.576, 16.138], [0.305, 4.805, 17.919], [9.6, 10.027, 16.451], [10.464, 8.797, 14.18], [4.49, 10.095, 16.093], [6.152, 7.255, 16.817], [5.991, 10.642, 15.162], [6.652, 0.146, 10.836], [3.171, 1.454, 12.959], [8.522, 8.314, 18.376], [10.089, 8.438, 15.842], [1.739, 10.477, 16.109], [8.69, 7.305, 15.999], [1.647, 6.525, 13.956], [3.234, 4.9, 18.027], [9.78, 10.212, 13.332], [0.192, 0.941, 16.061]]}, "run_times": ["melt and quench of 2 cells with the learned potential PET-MAD, 64 runs (167 atoms): 1,915 to 5,042 s each on 4 vCPUs (AMD EPYC, Intel Xeon).", "r²SCAN relaxation, 128 runs (167 atoms): 102 to 1,306 s each on 16 vCPUs (AMD EPYC, Intel Xeon).", "HSE06 single point, 4 runs (167 atoms): 376 to 426 s each on 16 vCPUs (AMD EPYC)."]}